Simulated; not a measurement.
{"step": "acac* + HCOOH* → Hacac* + HCOO*", "abbreviations": {"Hacac": "acetylacetone (enol), C5H8O2", "acac": "acetylacetonate, C5H7O2"}, "face": "Ir(100)", "about": "Part of a network of reactions for the thermal atomic layer deposition of Ir on itself. The slab was cut from the crystal at rev-vdW-DF2's lattice (a = 3.859 Å), and is 7.7 Å thick, with its lowest 60% of atoms held. In rev-vdW-DF2 its surface energy is 22% above that of the lowest face that was tried, (111). In rev-vdW-DF2's tests of this slab with Cl, CO and an adatom, a finer k-mesh than the energies' moved an energy of adsorption by up to 0.009 eV (0.5%), a wider cell (where the site was the same) by 0.02 eV (0.9%), and more held layers by 0.06 eV (3.3%), where the percentages are of those energies' mean size. This face is as it was cut. A real clean Ir(100) takes on a denser, nearly hexagonal top layer, which many adsorbates undo, and which wasn't calculated.", "method": "Plane-wave PAW DFT in our DFT code. rev-vdW-DF2 made the structures and vibrations, from starts that learned potentials proposed, and r²SCAN+rVV10, optB88-vdW and RPBE are single points on those structures. optB88-vdW is close kin to rev-vdW-DF2, so their agreement shows little, and RPBE has no dispersion, so it binds large fragments too weakly. A star marks what is adsorbed. Each fragment is alone in its cell on a clean face, where a film that grows is crowded and rough. Energies are electronic, with no zero-point energy unless they say so. The slab is Ir125, with its lowest 75 atoms held, in a cell of 1.86 nm² by 25 Å, with a dipole correction. Its k-mesh is 2×2 shifted for structures and 3×3 shifted for energies, which are extrapolated from a Gaussian smearing of 0.2 eV. Each energy had a search for lower electronic states. rev-vdW-DF2's also tested for a magnet, and the other methods have spin only where it found one. Wavenumbers are with the slab held still, so by the reduced mass the stretch of a bond to one of its atoms is too low, by up to about half where that atom is much the lighter. Reactants and products are each at their lowest found, and apart, from runs that aren't among those timed here. Atoms count as bonded within 1.22 times the sum of their covalent radii plus 0.1 Å, and hollows of different stacking aren't told apart.", "search": "The learned potential PET-MAD began 18 scans and 40 guesses with the bonds half made, and refined the lowest, which it also tried at 24 other places. Another learned potential climbed from 32 copies of the lowest tops. DFT tried 3 of the lowest paths, and a lower one may exist. Moves between sites and conformers are taken to be faster than the step. One calculator jumped between all these structures, which is the likely cause of any warning on its trajectory's energy.", "known_errors": ["Against 15 barriers of small molecules on Ru, Rh, Ir and NiAl, derived from measurements (three are those of functionals that match molecular beams, one of them RPBE), the mean absolute error was 0.41 eV (46% of the mean size) in rev-vdW-DF2, 0.50 (55%) in r²SCAN+rVV10, 0.35 (39%) in optB88-vdW and 0.16 (18%) in RPBE. On average rev-vdW-DF2 put the 7 from the gas 0.56 eV (77%) too low, the 5 splittings on the surface 0.29 eV (31%) too low and the 3 recombinations 0.28 eV (22%) too high. In rev-vdW-DF2, 29 differences between them of over 0.2 eV (0.87 on average) were 58% off, and 86% had the right sign. So rev-vdW-DF2 missed our pass mark (0.2 eV and 25%, with differences under 50% off and 85% right in sign). RPBE met it. Trends between faces are barely tested. No measured case had a halogen, a precursor or a large ligand, or was on Mo or a silicide.", "A random 162 steps were searched again on PET-MAD alone, about three times as hard and from another seed. In rev-vdW-DF2 its top was over 0.1 eV lower (about 14% of a typical barrier) in 24, and that much higher in 11. Only 10 of the lower ones were converged saddles that lead to the products, and those were at most 0.5 eV lower.", "As a test of the program alone, VASP made r²SCAN+rVV10 single points on the same structures for 1099 steps of smaller fragments without spin. Its barriers differed from our DFT code's by a mean 0.004 eV (0.6% of their mean size), and by at most 0.03."], "outcome": "The top is a saddle that was converged on DFT's forces, with a negative curvature along its mode. DFT relaxations from its two sides gave the structures before and after it. Those could stop at 0.05 eV/Å, so either may be a shelf and no true minimum.", "top_above_the_reactants_eV": {"rev-vdW-DF2": 0.05, "r²SCAN+rVV10": 0.02, "optB88-vdW": 0.11, "RPBE": 0.53, "range": "0.51 eV, 287% of their mean size (0.09 eV without RPBE)"}, "reaction_energy_eV": {"rev-vdW-DF2": -0.68, "r²SCAN+rVV10": -0.76, "optB88-vdW": -0.68, "RPBE": -0.46, "range": "0.30 eV, 47% of their mean size (0.08 eV without RPBE)", "signs": "agree"}, "rates": {"about": "By transition-state theory, at kT/h over the highest in free energy of the top and the two sides, with no tunnelling, diffusion or count of equivalent paths. Where two fragments meet, a constant is per site, and is to be multiplied by both coverages. The adsorbate's atoms vibrate harmonically on a rigid slab, with imaginary modes and those under 50 cm⁻¹ raised to that, which understates the entropy of what is loosely bound.", "°C": [200, 300, 400], "forward": {"rev-vdW-DF2_zero_point_change_to_the_top_eV": -0.1, "rev-vdW-DF2_prefactor_over_the_top_at_300_°C_per_s": "9.7e+10", "log10_rate_constant_per_s": {"rev-vdW-DF2": [11.5, 11.4, 11.3], "r²SCAN+rVV10": [11.9, 11.7, 11.6], "optB88-vdW": [10.9, 10.9, 10.9], "RPBE": [6.5, 7.3, 7.8], "range": [5.4, 4.4, 3.8], "range_without_RPBE": [1.0, 0.8, 0.7]}}, "backward": {"rev-vdW-DF2_zero_point_change_to_the_top_eV": -0.13, "rev-vdW-DF2_prefactor_over_the_top_at_300_°C_per_s": "1.6e+12", "log10_rate_constant_per_s": {"rev-vdW-DF2": [5.8, 6.9, 7.7], "r²SCAN+rVV10": [5.2, 6.5, 7.4], "optB88-vdW": [5.2, 6.5, 7.3], "RPBE": [3.1, 4.7, 5.9], "range": [2.7, 2.2, 1.8], "range_without_RPBE": [0.6, 0.4, 0.4]}}}, "in_rev-vdW-DF2": {"apart": {"acac*": "C to 1 Ir (×2); O to 1 Ir (×2); C to 2 Ir", "HCOOH*": "O to 1 Ir", "Hacac*": "C to 1 Ir (×2); O to 1 Ir (×2); C to 2 Ir", "HCOO*": "O to 1 Ir (×2)"}, "along_the_path": {"before": {"eV_against_the_top_on_the_structures_mesh": -0.18, "parting_O18–H19_Å": 1.01, "forming_O14–H19_Å": 1.67, "bonded": "C to 1 Ir (×3); O to 1 Ir (×4); C to 2 Ir"}, "top": {"eV_against_the_top_on_the_structures_mesh": 0.0, "parting_O18–H19_Å": 1.31, "forming_O14–H19_Å": 1.16, "bonded": "C to 1 Ir (×3); O to 1 Ir (×4); C to 2 Ir"}, "after": {"eV_against_the_top_on_the_structures_mesh": -0.02, "parting_O18–H19_Å": 1.58, "forming_O14–H19_Å": 1.04, "bonded": "C to 1 Ir (×3); O to 1 Ir (×4); C to 2 Ir"}}, "at_the_top": {"bonds_to_the_slab_Å": {"C5–Ir(s)": [2.17], "O6–Ir(s)": [2.0], "C7–Ir(s)": [2.35, 2.46], "C9–Ir(s)": [2.15], "O14–Ir(s)": [2.12], "O15–Ir(s)": [2.05], "C16–Ir(s)": [2.14], "O18–Ir(s)": [2.11]}, "own_bonds_Å": {"C1–C5": 1.51, "C5–O6": 1.36, "C5–C7": 1.48, "C7–C9": 1.47, "C9–C10": 1.51, "C9–O14": 1.41, "O15–C16": 1.35, "C16–O18": 1.43, "O14–H19": 1.16}, "bader_charge_e": -1.15, "bader_charges_e": {"C1": 0.03, "C5": 0.53, "O6": -0.94, "C7": -0.12, "C9": 0.42, "C10": 0.03, "O14": -1.01, "O15": -0.96, "C16": 0.94, "O18": -0.99}, "work_function_eV": {"clean": 5.81, "with_it": 5.21}, "d_band_centre_of_the_bonded_atoms_when_clean_eV": -2.03, "largest_move_of_a_slab_atom_Å": 0.12, "wavenumbers_cm-1": "690i 99 128 144 165 176 189 198 228 237 245 283 319 331 353 360 408 436 455 530 551 559 586 617 653 786 822 884 899 933 976 980 993 1010 1073 1078 1138 1173 1211 1225 1305 1339 1348 1352 1407 1414 1418 1420 1548 2902 2912 2920 2971 2984 3032 3037 3071", "structure_Å": "C1 0.00 0.00 3.06; H2 -1.10 0.02 3.07; H3 0.39 0.23 4.06; H4 0.33 -1.01 2.78; C5 0.57 1.00 2.07; O6 1.92 0.94 1.98; C7 -0.10 2.33 2.03; H8 -1.10 2.31 2.46; C9 0.53 3.65 2.09; C10 -0.03 4.66 3.06; H11 0.35 4.45 4.07; H12 -1.13 4.62 3.07; H13 0.27 5.68 2.77; O14 1.94 3.69 2.03; O15 4.83 4.30 1.98; C16 4.50 5.61 1.93; H17 5.01 6.21 2.70; O18 3.09 5.84 2.01; H19 2.43 4.72 2.19; Ir(s) -0.28 0.85 0.08; Ir(s) 2.48 0.85 0.07; Ir(s) -0.29 3.66 0.11; Ir(s) 2.45 3.58 -0.02; Ir(s) 5.19 3.61 0.08; Ir(s) 5.18 6.34 0.04; Ir(s) 2.46 6.36 0.06"}}, "notes": ["Whatever has over nine atoms other than H is in a wider cell than the rest. Each energy is taken against its own cell's clean slab."], "notes_on_the_results": {"doubts": ["The minimum just before the top, with the reactants side by side, lies 0.12 eV below them apart, so the barrier from there is that much higher."]}, "run_times": ["a search for a fragment's poses with the learned potential PET-MAD (139 atoms): 1,358 s on 16 vCPUs (AMD EPYC).", "a search for a step's saddles with the learned potential PET-MAD (144 atoms): 2,236 s on 16 vCPUs (Intel Xeon).", "rev-vdW-DF2 search for a saddle and its ends in our DFT code, with the learned potential PET-MAD choosing the steps, 2 runs (144 atoms): 1,404 to 3,476 s each on 16 vCPUs (AMD EPYC, Intel Xeon).", "rev-vdW-DF2 relaxation of a slab in our DFT code (125 atoms): 186 s on 16 vCPUs (Intel Xeon).", "a run of our DFT code that needed more memory, 2 runs (125 to 144 atoms): 411 to 450 s each on 16 vCPUs (Intel Xeon).", "rev-vdW-DF2 single point on a slab in our DFT code, with a search for lower electronic states, 2 runs (125 to 144 atoms): 468 to 863 s each on 32 vCPUs (AMD EPYC, Intel Xeon).", "r²SCAN+rVV10 single point on a slab in our DFT code, with a search for lower electronic states, 2 runs (125 to 144 atoms): 405 to 666 s each on 16 vCPUs (AMD EPYC, Intel Xeon).", "optB88-vdW single point on a slab in our DFT code, with a search for lower electronic states, 2 runs (125 to 144 atoms): 155 to 281 s each on 16 vCPUs (AMD EPYC).", "RPBE single point on a slab in our DFT code, with a search for lower electronic states, 2 runs (125 to 144 atoms): 231 to 323 s each on 16 vCPUs (Intel Xeon).", "rev-vdW-DF2 single point on a slab in our DFT code, with a search for lower electronic states (125 atoms): 291 s on 16 vCPUs (Intel Xeon).", "searches for saddles and their ends with a learned potential, and not DFT (144 atoms): 28 s on one shared H100.", "rev-vdW-DF2 force constants of an adsorbate by finite differences in our DFT code, 4 runs (144 atoms): 1,217 to 2,675 s each on 16 vCPUs (Intel Xeon)."]}